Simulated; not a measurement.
{"material": "amorphous Si₅₀Y₂₉La₂₁ oxide", "nominal_atomic_percent": {"La": 7.64, "O": 63.64, "Si": 18.18, "Y": 10.55}, "how_its_cells_were_made": "The learned potential PET-MAD-S 1.6 cooled 6 melts of about 99 atoms (starting temperature 3900 to 4300 K) at 86 to 95 K/ps, with its pressure corrected to DFT's, to 45% of their starting temperature, and then to 300 K in a few ps. VASP, in r²SCAN+rVV10 without spin, then relaxed each glass's atoms and volume at 0 K. Springs kept the hot anions from pairing. So fast a quench leaves more disorder than a real glass has, and the composition may really crystallise or unmix.", "cell": "Number 3 of 6. One cell's values scatter about the glass's.", "atoms_in_the_cell": {"La": 8, "O": 63, "Si": 18, "Y": 10}, "structure": {"method": "A learned potential's quench, last relaxed in r²SCAN+rVV10 by our DFT code.", "cubic_cell_side_angstrom": 11.156, "positions_angstrom": {"La": [[5.38, 4.82, 4.7], [7.94, 9.86, 4.11], [10.08, 10.55, 11.12], [3.75, 2.73, 0.67], [1.55, 10.75, 2.7], [3.22, 6.41, 1.76], [11.03, 2.77, 2.31], [8.02, 11.1, 7.85]], "O": [[3.63, 4.28, 3.05], [7.48, 5.89, 1.23], [6.64, 2.77, 4.46], [5.13, 7.89, 8.7], [0.13, 0.85, 1.26], [0.81, 5.58, 9.69], [10.69, 4.29, 0.41], [1.13, 7.27, 2.03], [3.42, 0.19, 0.9], [9.25, 7.74, 5.12], [3.0, 5.22, 8.13], [8.41, 9.46, 9.8], [4.57, 2.61, 9.53], [9.96, 10.54, 6.0], [2.07, 10.0, 7.16], [2.08, 4.59, 0.83], [0.72, 4.17, 7.47], [10.53, 7.64, 0.02], [4.1, 9.09, 2.74], [8.24, 2.16, 2.36], [4.24, 6.75, 3.89], [5.46, 4.37, 6.89], [7.49, 8.38, 2.26], [6.51, 10.61, 6.17], [4.38, 9.36, 10.86], [0.98, 6.9, 7.48], [6.91, 5.18, 10.07], [5.79, 1.57, 1.22], [7.86, 0.05, 0.9], [6.11, 8.45, 4.56], [3.15, 0.0, 4.87], [5.46, 7.13, 0.12], [2.04, 1.55, 7.59], [9.21, 3.96, 9.15], [3.84, 8.76, 5.55], [8.7, 6.77, 8.95], [7.12, 2.62, 8.54], [2.33, 2.05, 2.77], [3.6, 2.9, 5.16], [6.27, 0.35, 9.36], [1.31, 9.24, 4.81], [9.37, 3.46, 4.08], [7.67, 6.09, 3.84], [10.47, 8.71, 8.46], [9.64, 6.75, 2.22], [3.02, 7.24, 10.35], [9.32, 1.36, 9.46], [10.57, 9.33, 2.09], [8.06, 8.79, 7.39], [1.19, 3.88, 4.22], [8.97, 5.29, 6.17], [0.48, 0.07, 8.96], [1.63, 9.62, 11.09], [8.61, 1.08, 4.76], [6.18, 11.08, 3.41], [5.1, 1.55, 7.25], [6.88, 6.59, 6.25], [5.06, 4.72, 0.89], [0.02, 0.94, 4.11], [7.86, 2.71, 11.15], [3.1, 10.99, 9.35], [10.33, 2.02, 6.47], [1.42, 3.0, 10.11]], "Si": [[8.88, 8.35, 8.73], [2.6, 9.85, 5.59], [6.15, 5.64, 0.23], [4.5, 7.85, 10.14], [8.37, 2.66, 9.63], [4.59, 8.31, 4.07], [0.99, 4.37, 10.84], [1.45, 5.48, 8.09], [7.39, 1.58, 1.09], [10.82, 7.79, 1.66], [8.03, 6.89, 2.43], [8.25, 6.5, 5.36], [10.18, 0.85, 5.34], [2.67, 3.24, 3.85], [3.05, 10.35, 10.84], [8.12, 2.44, 3.95], [5.66, 1.7, 8.77], [1.93, 0.09, 8.25]], "Y": [[10.72, 4.08, 5.64], [9.18, 5.66, 10.74], [3.59, 3.25, 7.48], [1.02, 7.92, 9.73], [5.9, 8.56, 6.81], [5.62, 10.42, 1.46], [7.26, 5.04, 7.9], [5.2, 0.95, 5.11], [10.96, 8.56, 6.3], [0.08, 2.24, 8.56]]}}, "density": {"method": "The volume that VASP's r²SCAN+rVV10 gave after the learned potential's quench.", "known_error": "It was 4% from the measured density (root mean square) in 45 oxide glasses and dense films.", "g_per_cm3": 4.2}, "thermal_conductivity": {"method": "Calculated by the harmonic theory of Allen and Feldman, in r²SCAN+rVV10 without spin, by our plane-wave PAW DFT code. That relaxed the cell's atoms again at its volume, to 0.003 eV/Å, and found its force constants by perturbation theory, at 500 eV and Γ. They were interpolated to 4×4×4 wavevectors, with the long-ranged forces of the Born charges. A mode's diffusivity sums its couplings to the others by the heat flux, and we gave that sum's delta function a Gaussian's standard deviation of 1.2 meV, which is four spacings of the lower half of the modes. The modes have Bose–Einstein statistics, and the structure is frozen at every temperature. Anharmonicity, the long free paths of sound waves, any electrons' heat and a film's interfaces are left out.", "known_error": "It usually reads low, and it failed its check on films. For about 55 bulk oxide glasses at room temperature, it gave a median 0.8 of the measured value, and 0.65 to 1.1 for eight in ten. About a quarter of those were measured as diffusivities, which we multiplied by our own heat capacities. For 19 oxide and nitride films the median was 0.8 too, but that range was 0.5 to 1.6, and it predicted the changes between one laboratory's films no better than assuming none. In–Zn and In–Ga–Zn oxides read 0.45 to 0.75, and no oxide of Hf or Zr could be checked. Other temperatures are nearly unchecked, and the cold values can be much lower still, as Si₃N₄'s was at 100 K.", "at_300_k_w_per_m_k": 0.658, "along_x_y_and_z_at_300_k_w_per_m_k": [0.65, 0.612, 0.711], "by_temperature_w_per_m_k": {"100 K": 0.371, "150 K": 0.486, "200 K": 0.563, "250 K": 0.617, "300 K": 0.658, "400 K": 0.712, "500 K": 0.745, "600 K": 0.766}}, "dielectric_response": {"method": "Perturbation theory in r²SCAN+rVV10 by our DFT code, on a shifted 2×2×2 mesh, with the ions' part from the harmonic modes at Γ. One soft mode can dominate that part in a cell.", "known_error": "These weren't themselves checked against measurements. In 356 oxide cells both constants were a median 2% above those of a method in VASP, whose static constant erred by about 25% against measured oxides. That one was 1.6 to 1.8 times too high for five of nine films with much La or Zr, and only 0.4 to 0.6 of the four highest measured constants, those of Nb₂O₅, SrTa₂O₆, LaLuO₃ and a bismuth borate.", "electronic_dielectric_constant": 3.12, "static_dielectric_constant": 11.3, "mean_born_charges_e": {"La": 3.97, "O": -2.0, "Si": 3.17, "Y": 3.71}}, "run_times": ["r²SCAN+rVV10 relaxation, perturbation theory with a field and Allen–Feldman sums in our DFT code (99 atoms): 549 s on 16 vCPUs (AMD EPYC)."]}